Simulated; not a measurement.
{"formula": "Sc3NbO", "space_group": "Pm-3m", "property": "electric field gradients and quadrupole couplings", "method": {"name": "r²SCAN", "program": "dft", "known_error": "In our tests on 74 crystals, none a known magnet or with a U, 83 quadrupole couplings lay typically 10% from the measured ones, but small ones can be far off, and in four salts with nearly degenerate d orbitals Fe's Mössbauer splittings were mostly 1.6 to 3 times too large."}, "notes": ["The gradients are for atoms at rest. Vzz is the tensor's principal value of largest size. A coupling is the size of eQVzz/h, for the isotope's tabulated quadrupole moment Q (Stone, IAEA, INDC(NDS)-0833, 2021).", "The gradients are those of the magnetic state, whose order, uneven filling of the orbitals or slight distortion can give a site a gradient or an asymmetry that the structure's symmetry forbids. Where it makes a site's atoms differ, the largest is given. An NQR line leaves out the hyperfine field of that order, which would split it.", "The remaining notes are on the crystal's structure and ground state.", "r²SCAN can give a metal moments that are too large, or that the real one lacks, and can choose the wrong order."], "values": {"sites": {"Sc": {"Vzz_1e21_V_per_m2": -1.95, "asymmetry": 0.0, "Vzz_axis": "along ⟨100⟩ (towards a neighbouring O)", "isotope": "45Sc", "quadrupole_coupling_size_MHz": 10.4, "highest_NQR_line_MHz": 2.22}, "Nb": {"Vzz_1e21_V_per_m2": 0.0}, "O": {"Vzz_1e21_V_per_m2": 0.0}}}, "structure": {"cell": {"a": 4.429}, "sites": [["Sc", "3c", 0, 0.5, 0.5], ["Nb", "1a", 0, 0, 0], ["O", "1b", 0.5, 0.5, 0.5]], "relaxed_in": "r²SCAN", "starting_structure": "a calculated one from the Alexandria database"}, "ground_state": {"method": "r²SCAN", "program": "dft", "energy_above_hull_meV_per_atom": 127, "magnetic_order": "ferromagnetic"}, "notes_on_the_results": {"notes": ["Among the atoms of Sc, Vzz lies along 3 different directions."]}, "run_times": {"this_property": ["r²SCAN single point with electric field gradients, 2 runs (5 atoms, spin-polarised): 23 s (2,000 k-points) and 47 s (4,394 k-points) on 4 vCPUs (AMD EPYC)."]}}